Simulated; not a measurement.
{"formula": "CdP4", "space_group": "P2_1/c", "property": "an insulator's optical gap, which is its quasiparticle gap less the exciton's binding", "method": {"name": "G₀W₀ with the Wannier–Mott model, starting from the crystal as relaxed in r²SCAN", "program": "dft", "as_run": ["Optical gap by G₀W₀, with the Wannier–Mott model in place of the Bethe–Salpeter equation, in the DFT code, from r²SCAN's states on its structure from r²SCAN. Spin–orbit coupling, phonons and the ions' screening are left out."], "by_quantity": ["optical gap: G₀W₀ and the Wannier–Mott model, for the lowest exciton, which may be dark or indirect; estimated for the indirect exciton, with the direct one at 1.18 eV, and with the binding by the Wannier–Mott model"], "in_general": "The lowest singlet exciton's binding energy is taken off G₀W₀'s gap from r²SCAN, which copper can make 1 eV too low. Spin–orbit coupling, phonons and the ions' screening are left out. The result missed 45 measured optical gaps above 3 eV by 0.4 eV on average, against HSE06's 0.8. It was 0.3 eV too high in d⁰ and f⁰ oxides under 5 eV, probably partly because our basis is incomplete, and averaged 0.3 too low above 5 eV. The DFT code calculates the quasiparticle levels and solves the equation. Our own scripts extrapolate both in k-points and basis, subtract the binding from the gap, and use the Wannier–Mott formula for an exciton that is too wide.", "caveats": ["No parameter was fitted to measurement, but r²SCAN is G₀W₀'s usual start here because it came nearest to measured gaps in tests, which may have included this crystal."]}, "notes": ["Optical gap by G₀W₀, with the Wannier–Mott model in place of the Bethe–Salpeter equation, in the DFT code, from r²SCAN's states on its structure from r²SCAN. Spin–orbit coupling, phonons and the ions' screening are left out."], "values": {"optical_gap_by_G₀W₀_and_the_Wannier–Mott_model_in_eV": "1.03 (estimated for the indirect exciton, with the direct one at 1.18 eV, and with the binding by the Wannier–Mott model)", "energy_of_the_lowest_direct_exciton_by_G₀W₀_and_the_Wannier–Mott_model_in_eV": 1.18, "excess_of_the_least_direct_gap_over_the_band_gap_by_G₀W₀_before_the_exciton_in_eV": 0.16, "binding_energy_of_the_exciton_that_the_optical_gap_counts_in_eV": "0.02 (by the Wannier–Mott model)", "band_gap_by_G₀W₀_before_the_exciton_in_eV": 1.05, "is_found_to_have_a_dark_or_weak_lowest_exciton_with_no_bright_line_within_0.4_eV_(counted_as_no_if_its_brightness_isn't_calculated)": false}, "structure": {"cell": {"a": 5.29, "b": 5.176, "c": 7.662, "beta": 99.48}, "sites": [["Cd", "2a", 0, 0, 0], ["P", "4e", 0.2622, 0.2104, 0.7517], ["P", "4e", 0.3995, 0.602, 0.1002]], "relaxed_in": "r²SCAN", "starting_structure": "a measured one from the Crystallography Open Database"}, "notes_on_the_results": {"notes": ["Band gap by G₀W₀: 1.05 eV, indirect, from Γ to a point near k = (0.11, 0, −0.18). At their nearest, the two edges' k-points lie 0.18 Å⁻¹ apart. The least direct gap is 1.20 eV, at a point near k = (0.04, 0, −0.04). Here k is in the reciprocal axes of the conventional cell.", "The bands' curvature at r²SCAN's least direct gap suggests an exciton with a radius of 35 Å, too wide for the equation's k-meshes, so the equation wasn't tried. The Wannier–Mott model stands in, with r²SCAN's masses and an electronic permittivity of 11.28 by perturbation theory. It gives a binding energy of 0.02 eV. The exciton's brightness isn't calculated.", "Optical gap: 1.03 eV, with a numerical error of about 0.06 eV. That is an estimate of the indirect exciton's energy. Only the direct exciton is calculated, which lies at 1.18 eV, and the indirect one is taken to be bound as strongly. Light makes an indirect exciton only with a phonon, so absorption begins weakly."], "on_the_method": {"caveats": ["The bands' curvature at r²SCAN's least direct gap suggests an exciton with a radius of 35 Å, too wide for the equation's k-meshes, so the equation wasn't tried. The Wannier–Mott model stands in, with r²SCAN's masses and an electronic permittivity of 11.28 by perturbation theory. It gives a binding energy of 0.02 eV.", "Optical gap: 1.03 eV, with a numerical error of about 0.06 eV. That is an estimate of the indirect exciton's energy."], "uncertainty_of_the_calculation": {"optical gap": "0.06 eV"}}}, "run_times": {"this_calculation": ["G₀W₀@r²SCAN quasiparticle energies with their ground state, 3 runs (10 atoms): from 2.8 min (36 k-points, 510 bands, 100 eV screening cutoff) to 6.9 min (72 k-points, 510 bands, 100 eV screening cutoff) on 16 vCPUs, summing to 15 min.", "G₀W₀@r²SCAN quasiparticle energies with their ground state, 3 runs (10 atoms, 4 k-points): from 31 s (510 bands, 100 eV screening cutoff) to 2.0 min (1,036 bands, 165 eV screening cutoff) on 4 vCPUs, summing to 3.5 min.", "r²SCAN single point with band energies, 2 runs (10 atoms): 9 s (200 k-points, bands at 1 k-point) and 12 s (108 k-points, bands at 35 k-points) on 4 vCPUs.", "r²SCAN single point with band energies (10 atoms, 200 k-points, bands at 53 k-points): 4 s on 16 vCPUs (AMD EPYC).", "r²SCAN DFPT permittivity and Born charges with their ground state (10 atoms, 224 k-points, 960-point k-mesh for the field's response in a reduced basis, 1,680-point k-mesh for the sum of the electric susceptibility): 3.3 min on 16 vCPUs (AMD EPYC).", "Together these used 5.1 vCPU-hours."]}}